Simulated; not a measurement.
{"material": "amorphous Al₅₆Si₃₄Ge₁₀ oxide", "family": "silicate glasses and oxynitrides", "design": {"base": "Al", "second": "Ge", "second_percent": 10, "third": "Si", "third_percent": 34, "fourth": null, "fourth_percent": 0, "nitrogen": 0}, "nominal_atomic_percent": {"Al": 20.59, "Ge": 3.68, "O": 63.24, "Si": 12.5}, "method": "The learned potential PET-MAD-S 1.6 cooled 6 melts of about 99 atoms (starting temperature 3800 to 4200 K) at 84 to 93 K/ps, with its pressure corrected to DFT's, to 45% of their starting temperature, and then to 300 K in a few ps. r²SCAN+rVV10 then relaxed each glass's atoms and volume at 0 K. Springs kept the hot anions from pairing. So fast a quench leaves more disorder than a real glass has, and the composition may really crystallise or unmix. VASP then calculated the cells in r²SCAN+rVV10 at one k-point, without spin. A cell counts as relaxed if no force is over 0.15 eV/Å. A learned potential proposes how the ions follow a strain or a field, and directions in which it slides are pinned. That can leave one cell's modulus a fifth too high. The moduli are Voigt's averages, an upper bound. Neighbours are counted within 1.32 times the cation's usual distance to its three nearest anions, and their means are over the cations. The mean bond length averages each kind of bond's median. The formation energy is from the elements' crystals and molecules, whose runs had their own cutoff and k-meshes, with no correction. The electrons' responses are plain r²SCAN's. The spectrum is of independent electrons on a finer mesh, with the empty bands raised by HSE06's shift. Tauc's line is fitted where α is 30,000 to 200,000 per cm, and no gap is given where it ends well below the cells' lowest transitions. The index is at 633 nm, from ε∞ in a finite field, with that spectrum's dispersion.", "check_against_measurements": {"summary": "Against measurements on dense films and bulk glasses of oxides and oxynitrides, this method's mean error, and its root-mean-square error in a change, were: density 1% low and 5% (45 cases); Young's modulus 18% low and 21% (29 cases); index 1% high and 3% (34 cases); dielectric constant κ 3% low and 37% (76 cases); Tauc gap 13% low and 23% (31 cases, and 1 with no value). Over amorphous materials of all sorts, they were 1% high and 2% for 50 bond lengths, and 1% high and 13% for 53 coordination numbers. No formation energy or thermal conductivity was compared.", "properties": {"density": {"bar": "met", "least_change_taken_as_resolved": "12%"}, "Young's modulus": {"bar": "missed, with an error in a change of 21% (23% among films), against a bar of 11% and 64% for predicting no change", "least_change_taken_as_resolved": "26%"}, "refractive index": {"bar": "missed, with an error in a change of 4.1% among films, against a bar of 3.5% and 19% for predicting no change", "least_change_taken_as_resolved": "7%"}, "dielectric constant κ": {"bar": "missed, with an error in a change of 37% (45% among films), against a bar of 15% and 90% for predicting no change", "least_change_taken_as_resolved": "45%"}, "Tauc gap": {"bar": "missed, with an error in a change of 23%, against a bar of 9% and 39% for predicting no change", "least_change_taken_as_resolved": "26%"}, "mean bond length": {"bar": "missed, with an error in a change of 2.7% among films, against a bar of 2% and 22% for predicting no change", "least_change_taken_as_resolved": "4%"}, "mean coordination number": {"bar": "missed, with an error in a change of 13% (15% among films), against a bar of 10% and 69% for predicting no change", "least_change_taken_as_resolved": "17%"}}}, "density_g_per_cm3": {"mean": 2.925, "standard_error": 0.071, "cells": 6}, "youngs_modulus_gpa": {"mean": 102.757, "standard_error": 5.631, "cells": 6}, "refractive_index": {"mean": 1.602, "standard_error": 0.021, "cells": 4}, "static_dielectric_constant": {"mean": 6.622, "standard_error": 0.397, "cells": 4}, "tauc_gap_ev": {"mean": 5.378, "standard_error": 0.156, "cells": 4}, "mean_coordination": {"mean": 4.312, "standard_error": 0.057, "cells": 6}, "mean_bond_length_angstrom": {"mean": 1.744, "standard_error": 0.008, "cells": 6}, "formation_energy_ev_per_atom": {"mean": -2.922, "standard_error": 0.01, "cells": 6}, "reuss_lower_bound_on_youngs_modulus_gpa": 94.894, "neighbours": {"Al": {"O": {"number": 4.484, "median_distance_angstrom": 1.806}}, "Ge": {"O": {"number": 4.318, "median_distance_angstrom": 1.771}}, "O": {"Al": {"number": 1.459, "median_distance_angstrom": 1.806}, "Ge": {"number": 0.253, "median_distance_angstrom": 1.771}, "Si": {"number": 0.795, "median_distance_angstrom": 1.622}}, "Si": {"O": {"number": 4.027, "median_distance_angstrom": 1.622}}}, "spectrum": {"note": "Near and below the gap it includes the defect states that so fast a quench leaves.", "photon_energy_ev": [4.4, 4.9, 5.4, 5.9, 6.4, 6.9, 7.4, 7.9, 8.4], "epsilon_2": [0.0, 0.0, 0.008, 0.034, 0.11, 0.251, 0.43, 0.579, 0.732]}, "notes_on_the_results": {"remarks": ["HSE06's highest filled and lowest empty levels at Γ, which may be a defect's, lie 4.99, 5.15, 5.61, 5.23 eV apart in the cells. It puts the six levels on each side of the gap 1.26 eV further apart, on average, than r²SCAN does.", "Tauc's line is fitted to the cells' mean r²SCAN spectrum of independent electrons, raised by that much, where α is 30,000 to 200,000 cm⁻¹. α first reaches 10,000 cm⁻¹ at 6.10 eV and 100,000 cm⁻¹ at 7.55 eV.", "The cells' own indices are 1.661, 1.573, 1.596, 1.576, and those cells' mean density is 2.930 g/cm³."]}, "run_times": ["melt and quench on the learned potential PET-MAD-S 1.6 (with VASP's single points, to correct its pressure), 6 runs (98 to 103 atoms): 8,351 to 9,295 s each on 4 vCPUs (AMD EPYC).", "r²SCAN+rVV10 relaxation in VASP, 6 runs (98 to 103 atoms): 321 to 1,082 s each on 16 vCPUs (AMD EPYC, Intel Xeon).", "r²SCAN response to a field in VASP, 4 runs (98 atoms): 865 to 1,101 s each on 16 vCPUs (AMD EPYC, Intel Xeon).", "r²SCAN+rVV10 force constants in VASP, 4 runs (98 atoms): 638 to 1,530 s each on 16 vCPUs (AMD EPYC, Intel Xeon).", "r²SCAN+rVV10 elastic constants in VASP, 6 runs (98 to 103 atoms): 1,384 to 1,999 s each on 16 vCPUs (AMD EPYC, Intel Xeon).", "HSE06 levels in VASP, 4 runs (98 atoms): 103 to 191 s each on 16 vCPUs (AMD EPYC, Intel Xeon).", "r²SCAN optical spectrum in VASP, 4 runs (98 atoms): 522 to 730 s each on 16 vCPUs (AMD EPYC)."]}